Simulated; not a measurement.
{"material": "amorphous In₄₆Sn₃₁Si₁₇Ge₆ oxide", "nominal_atomic_percent": {"Ge": 2.17, "In": 16.61, "O": 63.9, "Si": 6.14, "Sn": 11.19}, "how_its_cells_were_made": "The learned potential PET-MAD-S 1.6 cooled 6 melts of about 98 atoms (starting temperature 3300 to 3700 K) at 73 to 82 K/ps, with its pressure corrected to DFT's, to 45% of their starting temperature, and then to 300 K in a few ps. VASP, in r²SCAN+rVV10 without spin, then relaxed each glass's atoms and volume at 0 K. Springs kept the hot anions from pairing. So fast a quench leaves more disorder than a real glass has, and the composition may really crystallise or unmix.", "cell": "Number 1 of 6. One cell's values scatter about the glass's.", "atoms_in_the_cell": {"Ge": 2, "In": 16, "O": 62, "Si": 6, "Sn": 11}, "structure": {"method": "A learned potential's quench, last relaxed in r²SCAN+rVV10 by our DFT code.", "cubic_cell_side_angstrom": 10.793, "positions_angstrom": {"Ge": [[2.86, 1.57, 10.24], [10.53, 2.18, 10.76]], "In": [[9.56, 0.09, 7.97], [7.51, 2.13, 9.96], [4.73, 1.03, 1.73], [5.96, 7.21, 5.26], [2.21, 9.22, 5.07], [4.36, 4.15, 1.45], [9.49, 3.95, 2.31], [3.31, 6.86, 2.79], [7.12, 6.91, 2.15], [0.05, 7.77, 7.53], [7.81, 1.15, 2.3], [6.56, 3.76, 3.94], [6.74, 8.24, 8.22], [7.76, 5.08, 7.01], [9.49, 2.53, 5.45], [1.28, 1.16, 2.96]], "O": [[9.35, 6.31, 8.13], [3.68, 4.71, 10.16], [8.39, 2.72, 3.63], [6.9, 0.52, 0.5], [2.52, 0.84, 5.9], [10.76, 5.55, 3.09], [3.77, 7.01, 8.67], [0.36, 3.45, 9.72], [1.21, 0.99, 10.22], [7.57, 1.14, 8.16], [5.91, 2.79, 2.12], [0.62, 2.36, 4.54], [5.81, 3.48, 9.77], [9.31, 8.08, 3.68], [6.51, 6.17, 8.37], [4.28, 9.67, 4.53], [4.58, 4.34, 7.56], [4.04, 7.12, 0.78], [0.23, 9.5, 8.69], [3.97, 0.24, 10.55], [0.96, 6.37, 9.17], [5.6, 0.77, 6.48], [5.84, 8.91, 10.01], [6.75, 9.11, 4.63], [9.57, 9.72, 0.76], [6.98, 9.0, 2.07], [10.04, 5.33, 0.69], [1.81, 8.05, 3.38], [8.21, 0.77, 5.72], [7.36, 3.03, 6.35], [8.29, 4.21, 9.35], [5.96, 5.15, 5.37], [3.88, 4.95, 3.36], [2.41, 8.52, 6.97], [5.15, 8.25, 6.9], [1.88, 5.72, 1.21], [2.26, 3.5, 6.19], [9.53, 9.36, 6.53], [4.51, 9.69, 2.0], [5.3, 7.61, 3.31], [9.42, 4.58, 5.74], [6.01, 0.35, 3.38], [7.79, 7.14, 0.14], [0.11, 1.75, 6.91], [8.24, 9.34, 8.99], [1.21, 10.3, 1.61], [3.64, 6.47, 5.88], [9.51, 1.11, 9.82], [4.87, 2.83, 4.86], [0.37, 7.08, 5.66], [0.16, 7.69, 1.27], [3.44, 2.39, 8.85], [0.28, 2.47, 1.66], [8.73, 2.67, 0.83], [3.24, 2.45, 0.91], [7.96, 6.95, 5.91], [9.2, 10.7, 3.21], [6.11, 5.31, 1.15], [0.64, 10.27, 4.26], [8.07, 5.44, 3.29], [2.28, 8.62, 10.37], [3.3, 1.23, 3.26]], "Si": [[1.46, 2.1, 5.98], [3.67, 7.52, 7.16], [0.36, 6.14, 1.6], [5.63, 9.41, 3.3], [7.02, 1.46, 6.68], [4.36, 3.74, 8.99]], "Sn": [[3.95, 4.44, 5.65], [4.14, 9.05, 0.16], [0.58, 9.71, 10.59], [7.68, 9.35, 0.14], [8.62, 9.71, 4.84], [6.88, 5.45, 10.15], [10.18, 5.13, 9.45], [2.64, 6.48, 10.2], [4.35, 0.89, 4.95], [10.78, 9.12, 2.71], [9.6, 6.32, 4.74]]}}, "density": {"method": "The volume that VASP's r²SCAN+rVV10 gave after the learned potential's quench.", "known_error": "It was 4% from the measured density (root mean square) in 45 oxide glasses and dense films.", "g_per_cm3": 5.88}, "thermal_conductivity": {"method": "Calculated by the harmonic theory of Allen and Feldman, in r²SCAN+rVV10 without spin, by our plane-wave PAW DFT code. That relaxed the cell's atoms again at its volume, to 0.003 eV/Å, and found its force constants by perturbation theory, at 500 eV and Γ. They were interpolated to 4×4×4 wavevectors, with the long-ranged forces of the Born charges. A mode's diffusivity sums its couplings to the others by the heat flux, and we gave that sum's delta function a Gaussian's standard deviation of 1.2 meV, which is four spacings of the lower half of the modes. The modes have Bose–Einstein statistics, and the structure is frozen at every temperature. Anharmonicity, the long free paths of sound waves, any electrons' heat and a film's interfaces are left out.", "known_error": "It usually reads low, and it failed its check on films. For about 55 bulk oxide glasses at room temperature, it gave a median 0.8 of the measured value, and 0.65 to 1.1 for eight in ten. About a quarter of those were measured as diffusivities, which we multiplied by our own heat capacities. For 19 oxide and nitride films the median was 0.8 too, but that range was 0.5 to 1.6, and it predicted the changes between one laboratory's films no better than assuming none. In–Zn and In–Ga–Zn oxides read 0.45 to 0.75, and no oxide of Hf or Zr could be checked. Other temperatures are nearly unchecked, and the cold values can be much lower still, as Si₃N₄'s was at 100 K.", "at_300_k_w_per_m_k": 0.659, "along_x_y_and_z_at_300_k_w_per_m_k": [0.641, 0.699, 0.636], "by_temperature_w_per_m_k": {"100 K": 0.378, "150 K": 0.491, "200 K": 0.568, "250 K": 0.621, "300 K": 0.659, "400 K": 0.705, "500 K": 0.732, "600 K": 0.747}}, "dielectric_response": {"method": "Perturbation theory in r²SCAN+rVV10 by our DFT code, on a shifted 2×2×2 mesh, with the ions' part from the harmonic modes at Γ. One soft mode can dominate that part in a cell.", "known_error": "These weren't themselves checked against measurements. In 356 oxide cells both constants were a median 2% above those of a method in VASP, whose static constant erred by about 25% against measured oxides. That one was 1.6 to 1.8 times too high for five of nine films with much La or Zr, and only 0.4 to 0.6 of the four highest measured constants, those of Nb₂O₅, SrTa₂O₆, LaLuO₃ and a bismuth borate.", "electronic_dielectric_constant": 3.84, "static_dielectric_constant": 14.1, "mean_born_charges_e": {"Ge": 3.51, "In": 3.27, "O": -2.0, "Si": 3.43, "Sn": 3.98}}, "run_times": ["r²SCAN+rVV10 relaxation, perturbation theory with a field and Allen–Feldman sums in our DFT code (97 atoms): 650 s on 16 vCPUs (AMD EPYC)."]}